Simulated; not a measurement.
{"series": "SiHOC(CF3)(CHC(CF3)(O))* → SiOC(CF3)(CHC(CF3)(O))* + H*, on the clean faces of conductors", "what_changes": "the face", "about": "These values are gathered from the members' own records, and the series may have further members that aren't given here. A pair of members is compared in the methods that have both. The methods disagree on it if two put it in opposite orders, each by more than any stated margin, and it's otherwise too close to tell if one is within that margin. Signs are counted likewise. A percentage is null where the mean size is within the margin. Agreement between methods doesn't show that they're right.", "quantities": [{"quantity": "the reaction's energy, in eV", "methods_and_checks": ["Plane-wave PAW DFT. rev-vdW-DF2 made the structures and vibrations, from starts that learned potentials proposed, and r²SCAN+rVV10, optB88-vdW and RPBE are single points on those structures. optB88-vdW is close kin to rev-vdW-DF2, so their agreement shows little, and RPBE has no dispersion, so it binds large fragments too weakly. A star marks what is adsorbed. Each fragment is alone in its cell on a clean face, where a film that grows is crowded and rough. Energies are electronic, with no zero-point energy unless they say so. Against 9 binding energies of H, O and small molecules on Ru, Rh and Ir, derived from measurements, the mean absolute error was 0.33 eV (29% of the mean size) in rev-vdW-DF2, 0.49 (43%) in r²SCAN+rVV10, 0.33 (29%) in optB88-vdW and 0.29 (25%) in RPBE. In rev-vdW-DF2, all of them were too strong. RPBE's error is mostly that of NH₃ and two alkanes, which it binds too weakly or not at all. In rev-vdW-DF2, 7 differences between them of over 0.2 eV (0.61 on average) were 25% off, and 100% had the right sign. So rev-vdW-DF2 missed our pass mark (0.2 eV and 25%, with differences under 50% off and 85% right in sign). Trends between faces are barely tested. No measured case had a halogen, a precursor or a large ligand, or was on Mo or a compound."], "members": [{"member": "Cu(111)", "rev-vdW-DF2": 0.23, "r²SCAN+rVV10": 0.21, "optB88-vdW": 0.28, "RPBE": 0.08}, {"member": "Ir(100)", "rev-vdW-DF2": -0.27, "r²SCAN+rVV10": -0.32, "optB88-vdW": -0.14, "RPBE": -0.54}, {"member": "Ir(111)", "rev-vdW-DF2": -0.02, "r²SCAN+rVV10": -0.12, "optB88-vdW": 0.02, "RPBE": -0.11}, {"member": "Ir(211)", "rev-vdW-DF2": -1.17, "r²SCAN+rVV10": -1.33, "optB88-vdW": -1.11, "RPBE": -1.21}, {"member": "Rh(100)", "rev-vdW-DF2": -0.31, "r²SCAN+rVV10": -0.3, "optB88-vdW": -0.32, "RPBE": -0.58}, {"member": "Rh(111)", "rev-vdW-DF2": -0.2, "r²SCAN+rVV10": -0.25, "optB88-vdW": -0.12, "RPBE": -0.16}, {"member": "Rh(211)", "rev-vdW-DF2": -1.15, "r²SCAN+rVV10": -1.34, "optB88-vdW": -0.99, "RPBE": -0.99}, {"member": "Ru(0001)", "rev-vdW-DF2": -0.33, "r²SCAN+rVV10": -0.37, "optB88-vdW": -0.25, "RPBE": -0.25}], "agreement": {"margin": 0.05, "all methods but RPBE": {"on_each_member's_sign": {"agree": 7, "disagree": 0, "too_close_to_tell": 1}, "on_each_pair's_order": {"agree": 22, "disagree": 1, "too_close_to_tell": 5}}, "all methods": {"on_each_member's_sign": {"agree": 7, "disagree": 0, "too_close_to_tell": 1}, "on_each_pair's_order": {"agree": 21, "disagree": 2, "too_close_to_tell": 5}}, "r²SCAN+rVV10 against rev-vdW-DF2": {"on_each_member's_sign": {"agree": 7, "disagree": 0, "too_close_to_tell": 1}, "on_each_pair's_order": {"agree": 23, "disagree": 0, "too_close_to_tell": 5}, "mean_difference": -0.075, "mean_absolute_difference_as_percent_of_the_mean_size": 16.8, "mean_absolute_difference_in_changes_between_members_as_percent_of_their_mean_size": 14.4}, "optB88-vdW against rev-vdW-DF2": {"on_each_member's_sign": {"agree": 7, "disagree": 0, "too_close_to_tell": 1}, "on_each_pair's_order": {"agree": 24, "disagree": 0, "too_close_to_tell": 4}, "mean_difference": 0.0737, "mean_absolute_difference_as_percent_of_the_mean_size": 16.6, "mean_absolute_difference_in_changes_between_members_as_percent_of_their_mean_size": 11.0}, "RPBE against rev-vdW-DF2": {"on_each_member's_sign": {"agree": 7, "disagree": 0, "too_close_to_tell": 1}, "on_each_pair's_order": {"agree": 23, "disagree": 1, "too_close_to_tell": 4}, "mean_difference": -0.0675, "mean_absolute_difference_as_percent_of_the_mean_size": 29.9, "mean_absolute_difference_in_changes_between_members_as_percent_of_their_mean_size": 33.9}}}, {"quantity": "the barrier, as the rise from the reactants to the highest of them, the top and the products, in eV", "methods_and_checks": ["Plane-wave PAW DFT. rev-vdW-DF2 made the structures and vibrations, from starts that learned potentials proposed, and r²SCAN+rVV10, optB88-vdW and RPBE are single points on those structures. optB88-vdW is close kin to rev-vdW-DF2, so their agreement shows little, and RPBE has no dispersion, so it binds large fragments too weakly. A star marks what is adsorbed. Each fragment is alone in its cell on a clean face, where a film that grows is crowded and rough. Energies are electronic, with no zero-point energy unless they say so. Against 15 barriers of small molecules on Ru, Rh, Ir and NiAl, derived from measurements (three are those of functionals that match molecular beams, one of them RPBE), the mean absolute error was 0.41 eV (46% of the mean size) in rev-vdW-DF2, 0.50 (55%) in r²SCAN+rVV10, 0.35 (39%) in optB88-vdW and 0.16 (18%) in RPBE. On average rev-vdW-DF2 put the 7 from the gas 0.56 eV (77%) too low, the 5 splittings on the surface 0.29 eV (31%) too low and the 3 recombinations 0.28 eV (22%) too high. In rev-vdW-DF2, 29 differences between them of over 0.2 eV (0.87 on average) were 58% off, and 86% had the right sign. So rev-vdW-DF2 missed our pass mark (0.2 eV and 25%, with differences under 50% off and 85% right in sign). RPBE met it. Trends between faces are barely tested. No measured case had a halogen, a precursor or a large ligand, or was on Mo or a silicide."]}]}